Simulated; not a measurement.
{"formula": "Cr3Al", "space_group": "Pm-3n", "property": "magnetic moments under pressure", "method": {"name": "r²SCAN, from cells of slightly less and more volume with the shape and atoms relaxed, at 0 K", "program": "dft", "known_error": "In our tests of r²SCAN on three strongly magnetic metals, the net moment's fall with pressure was within 12% of the measured one in two of them, but three times too small in YFe₂, and in 29 crystals whose d ln m/d ln V was 1 or more, another meta-GGA found no magnetic order in half, and typically differed by a factor of two in the rest."}, "notes": ["r²SCAN can give V, Cr or Mn moments that are too large, or that the real metal lacks, and may then make it far too soft. In one test, on ten metals in which a third or more of the atoms were of those elements and had at least 1 μB, three bulk moduli were 24 to 43% below the measured ones, and the rest within 18%.", "The remaining notes are on the crystal's structure and ground state.", "r²SCAN puts the magnetic metals Cr, Fe and Co too low in energy beside many of their compounds, so one that has been made can seem unstable, most of all where that element is among its competing phases.", "r²SCAN can give a metal moments that are too large, or that the real one lacks, and can choose the wrong order.", "r²SCAN's large moments on Cr made several metals' volumes over 5% too large in our tests."], "caution": "The crystal's structure or ground state is in some doubt; see the notes after the results.", "values": {"log_moment_slope_with_log_volume": 0.99, "hydrostatic_bulk_modulus_GPa": 88.3}, "structure": {"cell": {"a": 4.88}, "sites": [["Cr", "6c", 0.25, 0, 0.5], ["Al", "2a", 0, 0, 0]], "relaxed_in": "r²SCAN", "starting_structure": "a calculated one from the Alexandria database"}, "ground_state": {"method": "r²SCAN", "program": "dft", "energy_above_hull_meV_per_atom": 141, "magnetic_order": "antiferromagnetic"}, "notes_on_the_results": {"notes": ["With 2% less and more volume (steps of 0.02 in ln V), and the shape and atoms relaxed, in the same magnetic order, the pressure changes by +1.83 and −1.70 GPa, which is a bulk modulus of 88.3 GPa.", "The integral of the spin density's size, which is 2.59 μB per atom, changes by −2.03% when squeezed and by +1.93% when stretched, so d ln m/d ln V is 0.99.", "The remaining notes are on the crystal's structure and ground state.", "In its magnetic order, a distortion strains the crystal by up to 0.6% and shifts atoms by up to 0.09 Å, which is averaged out in the structure that is given."]}, "run_times": {"this_property": ["r²SCAN relaxation in a fixed cell, 5 runs (8 atoms, 686 k-points, spin-polarised): from 11 s (1 step) to 59 s (3 steps) on 16 vCPUs, summing to 2.8 min."]}}